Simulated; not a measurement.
{"formula": "Ac3AlS6", "space_group": "Cmc2_1", "property": "electric field gradients and quadrupole couplings", "method": {"name": "r²SCAN+rVV10", "program": "dft", "known_error": "In our tests on 74 crystals, 83 quadrupole couplings of various elements lay typically 10% from the measured ones, and within 25% four times in five, though small ones can be far off."}, "notes": ["The gradients are for atoms at rest. Vzz is the tensor's principal value of largest size. A coupling is the size of eQVzz/h, for the isotope's tabulated quadrupole moment Q (Stone, IAEA, INDC(NDS)-0833, 2021). A site's number counts its element's sites in the structure's order.", "We haven't compared a gradient at Ac1 and Ac2 with measurement, so the known error doesn't cover it.", "The values leave out spin–orbit coupling.", "The remaining notes are on the crystal's structure and ground state.", "The gap in r²SCAN+rVV10 is typically 20 to 30% too narrow, by our tests."], "caution": "Some of these results are doubtful; see the notes after them.", "structure": {"cell": {"a": 11.466, "b": 14.296, "c": 6.878}, "sites": [["Al", "4a", 0, 0.1947, 0], ["Ac", "4a", 0, 0.3937, 0.3898], ["Ac", "8b", 0.1862, 0.1031, 0.4506], ["S", "4a", 0, 0.0453, 0.1208], ["S", "4a", 0, 0.2146, 0.674], ["S", "8b", 0.156, 0.2587, 0.1506], ["S", "8b", 0.1598, 0.4813, 0.6718]], "relaxed_in": "r²SCAN+rVV10", "starting_structure": "a calculated one from the Alexandria database"}, "values": {"sites": {"Al": {"Vzz_1e21_V_per_m2": -0.56, "asymmetry": 0.86, "Vzz_axis": "towards a neighbouring S", "isotope": "27Al", "quadrupole_coupling_size_MHz": 1.99, "highest_NQR_line_MHz": 0.538}, "Ac1": {"Vzz_1e21_V_per_m2": 8.38, "asymmetry": 0.84}, "Ac2": {"Vzz_1e21_V_per_m2": -15.4, "asymmetry": 0.78}, "S1": {"Vzz_1e21_V_per_m2": 3.37, "asymmetry": 0.24, "isotope": "33S", "quadrupole_coupling_size_MHz": 5.66, "highest_NQR_line_MHz": 2.86}, "S2": {"Vzz_1e21_V_per_m2": 6.84, "asymmetry": 0.13, "isotope": "33S", "quadrupole_coupling_size_MHz": 11.5, "highest_NQR_line_MHz": 5.75}, "S3": {"Vzz_1e21_V_per_m2": 4.35, "asymmetry": 0.4, "isotope": "33S", "quadrupole_coupling_size_MHz": 7.31, "highest_NQR_line_MHz": 3.75}, "S4": {"Vzz_1e21_V_per_m2": -1.77, "asymmetry": 0.32, "isotope": "33S", "quadrupole_coupling_size_MHz": 2.97, "highest_NQR_line_MHz": 1.51}}}, "ground_state": {"method": "r²SCAN+rVV10", "program": "dft", "energy_above_hull_meV_per_atom": 23, "magnetic_order": "none"}, "notes_on_the_results": {"notes": ["By Löwdin's projections, Al's p orbital along the axis of Vzz holds 0.57 electrons, and the two across it 0.53 each on average. These counts move charge from anions to cations, so they compare only between sites with like neighbours, and to about 0.03 electron. In our tests an imbalance of under 0.2 electron followed the gradient poorly.", "Where the asymmetry is near 1, Vzz's sign and axis say little."]}, "run_times": {"this_property": ["r²SCAN+rVV10 single point with electric field gradients (20 atoms, 80 k-points): 29 s on 16 vCPUs (Intel Xeon).", "r²SCAN+rVV10 single point (20 atoms, 80 k-points): 46 s on 16 vCPUs (Intel Xeon).", "Together these used 20 vCPU-minutes."]}}